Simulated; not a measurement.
{"material": "amorphous Si₅₂Al₄₈ oxide", "family": "silicate glasses and oxynitrides", "design": {"base": "Si", "second": "Al", "second_percent": 48, "third": null, "third_percent": 0, "fourth": null, "fourth_percent": 0, "nitrogen": 0}, "nominal_atomic_percent": {"Al": 17.39, "O": 63.77, "Si": 18.84}, "method": "One cell of this glass, which learned potentials quenched from the melt and DFT then relaxed. One cell's values scatter about the glass's. Springs kept the hot anions from pairing. So fast a quench leaves more disorder than a real glass has, and the composition may really crystallise or unmix. VASP then calculated the cells in r²SCAN+rVV10 at one k-point, without spin. A cell counts as relaxed if no force is over 0.15 eV/Å. A learned potential proposes how the ions follow a strain or a field, and directions in which it slides are pinned. That can leave one cell's modulus a fifth too high. The moduli are Voigt's averages, an upper bound. Neighbours are counted within 1.32 times the cation's usual distance to its three nearest anions, and their means are over the cations. The mean bond length averages each kind of bond's median. The formation energy is from the elements' crystals and molecules, whose runs had their own cutoff and k-meshes, with no correction. The electrons' responses are plain r²SCAN's. The spectrum is of independent electrons on a finer mesh, with the empty bands raised by HSE06's shift. Tauc's line is fitted where α is 30,000 to 200,000 per cm, and no gap is given where it ends well below the cells' lowest transitions. The index is at 633 nm, from ε∞ in a finite field, with that spectrum's dispersion.", "check_against_measurements": {"summary": "Against measurements on dense films and bulk glasses of oxides and oxynitrides, this method's mean error, and its root-mean-square error in a change, were: density 1% low and 5% (45 cases); Young's modulus 18% low and 21% (29 cases); index 1% high and 3% (34 cases); dielectric constant κ 3% low and 37% (76 cases); Tauc gap 13% low and 23% (31 cases, and 1 with no value). Over amorphous materials of all sorts, they were 1% high and 2% for 50 bond lengths, and 1% high and 13% for 53 coordination numbers. No formation energy or thermal conductivity was compared.", "properties": {"density": {"bar": "met", "least_change_taken_as_resolved": "12%"}, "Young's modulus": {"bar": "missed, with an error in a change of 21% (23% among films), against a bar of 11% and 64% for predicting no change", "least_change_taken_as_resolved": "26%"}, "refractive index": {"bar": "missed, with an error in a change of 4.1% among films, against a bar of 3.5% and 19% for predicting no change", "least_change_taken_as_resolved": "7%"}, "dielectric constant κ": {"bar": "missed, with an error in a change of 37% (45% among films), against a bar of 15% and 90% for predicting no change", "least_change_taken_as_resolved": "57%"}, "Tauc gap": {"bar": "missed, with an error in a change of 23%, against a bar of 9% and 39% for predicting no change", "least_change_taken_as_resolved": "26%"}, "mean bond length": {"bar": "missed, with an error in a change of 2.7% among films, against a bar of 2% and 22% for predicting no change", "least_change_taken_as_resolved": "4%"}, "mean coordination number": {"bar": "missed, with an error in a change of 13% (15% among films), against a bar of 10% and 69% for predicting no change", "least_change_taken_as_resolved": "17%"}}}, "atoms_in_the_cell": {"Al": 18, "O": 65, "Si": 19}, "density_g_per_cm3": 2.371, "youngs_modulus_gpa": 73.131, "mean_coordination": 4.054, "mean_bond_length_angstrom": 1.684, "formation_energy_ev_per_atom": -3.014, "static_dielectric_constant": 4.834, "refractive_index": 1.512, "tauc_gap_ev": 6.156, "bulk_modulus_gpa": 43.201, "shear_modulus_gpa": 30.024, "electronic_dielectric_constant": 2.258, "hse06_gap_between_levels_at_gamma_ev": 5.567, "failures": [], "structure_from_the_learned_potential": {"cubic_cell_side_angstrom": 11.316, "positions_angstrom": {"Al": [[9.493, 8.568, 5.981], [5.487, 8.987, 6.431], [10.114, 3.749, 6.538], [9.719, 3.365, 2.282], [1.358, 4.013, 7.447], [3.127, 3.735, 2.375], [7.434, 4.335, 4.194], [7.864, 8.227, 8.439], [0.099, 8.33, 11.243], [3.943, 10.838, 8.574], [7.617, 6.852, 1.836], [5.963, 1.589, 5.375], [1.589, 7.702, 5.948], [3.723, 1.718, 0.664], [1.042, 0.024, 7.833], [7.757, 1.585, 0.104], [1.965, 11.088, 10.802], [5.048, 5.91, 5.923]], "O": [[11.101, 2.421, 1.978], [9.591, 2.086, 9.488], [6.936, 0.544, 6.225], [2.723, 7.064, 10.206], [3.618, 10.922, 4.29], [9.506, 4.681, 10.065], [4.653, 6.17, 4.255], [2.033, 4.09, 3.626], [5.208, 9.979, 2.264], [1.597, 7.797, 7.756], [9.168, 7.109, 2.573], [3.369, 0.09, 0.415], [6.762, 1.684, 1.563], [0.168, 7.482, 9.557], [0.22, 9.939, 8.493], [7.715, 8.975, 9.941], [2.319, 0.122, 9.069], [2.254, 2.757, 1.106], [1.76, 6.13, 5.369], [6.826, 5.359, 2.878], [0.283, 3.291, 10.775], [5.829, 0.624, 3.796], [9.31, 5.221, 6.441], [0.704, 0.783, 0.088], [1.719, 5.317, 8.516], [4.506, 2.55, 10.749], [4.488, 2.076, 5.992], [9.567, 8.327, 7.856], [5.809, 7.301, 2.134], [8.34, 7.399, 5.505], [4.189, 10.231, 6.853], [4.238, 5.009, 1.945], [7.513, 6.613, 7.919], [11.153, 1.195, 7.661], [0.431, 4.035, 5.773], [5.076, 7.39, 6.755], [1.75, 9.262, 11.085], [10.045, 4.975, 1.409], [4.331, 2.309, 2.341], [9.078, 2.405, 6.822], [9.901, 9.142, 0.107], [11.262, 5.704, 3.539], [6.981, 2.2, 10.035], [8.704, 0.049, 8.072], [8.968, 10.176, 5.718], [8.978, 3.695, 3.785], [2.549, 2.812, 7.544], [0.202, 7.174, 1.237], [11.238, 8.318, 6.213], [8.661, 3.154, 0.765], [6.35, 2.894, 4.078], [11.032, 3.794, 8.151], [1.8, 11.132, 6.3], [7.29, 8.774, 1.061], [4.066, 4.652, 6.518], [3.859, 9.305, 9.365], [8.212, 11.206, 0.133], [5.168, 0.6, 9.002], [5.181, 3.123, 8.294], [2.645, 8.809, 5.252], [5.79, 9.437, 4.771], [4.435, 8.438, 0.364], [7.789, 5.872, 0.392], [7.012, 9.438, 7.333], [6.84, 5.216, 5.672]], "Si": [[5.64, 8.75, 1.355], [1.063, 4.986, 4.515], [8.012, 6.135, 6.47], [5.463, 2.101, 9.527], [2.978, 10.314, 5.662], [0.709, 2.266, 0.671], [9.603, 1.389, 7.98], [4.072, 3.165, 7.111], [1.651, 6.771, 9.049], [8.373, 9.632, 11.234], [10.554, 6.369, 2.232], [5.078, 10.448, 3.793], [5.225, 5.879, 2.836], [7.917, 10.762, 6.787], [5.861, 1.946, 2.788], [10.47, 3.435, 9.638], [8.856, 4.721, 0.209], [3.245, 8.557, 10.599], [11.226, 8.477, 8.011]]}}, "structure_relaxed_by_dft": {"cubic_cell_side_angstrom": 11.298, "positions_angstrom": {"Al": [[9.477, 8.55, 5.97], [5.48, 8.966, 6.424], [10.09, 3.738, 6.517], [9.708, 3.363, 2.283], [1.352, 4.0, 7.425], [3.127, 3.728, 2.363], [7.423, 4.334, 4.202], [7.843, 8.21, 8.433], [0.102, 8.32, 11.223], [3.95, 10.816, 8.553], [7.608, 6.847, 1.848], [5.949, 1.591, 5.373], [1.585, 7.683, 5.943], [3.723, 1.721, 0.658], [1.043, 0.029, 7.821], [7.753, 1.596, 0.108], [1.969, 11.073, 10.777], [5.022, 5.896, 5.922]], "O": [[11.091, 2.43, 1.963], [9.586, 2.089, 9.492], [6.919, 0.544, 6.221], [2.726, 7.045, 10.189], [3.608, 10.9, 4.272], [9.492, 4.689, 10.049], [4.64, 6.165, 4.255], [2.047, 4.075, 3.626], [5.207, 9.975, 2.254], [1.597, 7.786, 7.747], [9.16, 7.109, 2.576], [3.371, 0.088, 0.415], [6.752, 1.681, 1.561], [0.168, 7.465, 9.547], [0.224, 9.929, 8.488], [7.682, 8.98, 9.922], [2.329, 0.117, 9.047], [2.263, 2.761, 1.092], [1.748, 6.103, 5.384], [6.82, 5.356, 2.886], [0.304, 3.311, 10.748], [5.818, 0.626, 3.794], [9.292, 5.215, 6.415], [0.712, 0.793, 0.064], [1.713, 5.302, 8.494], [4.503, 2.542, 10.716], [4.459, 2.05, 5.978], [9.545, 8.314, 7.849], [5.805, 7.299, 2.145], [8.306, 7.391, 5.503], [4.182, 10.21, 6.835], [4.238, 5.003, 1.937], [7.5, 6.592, 7.925], [11.13, 1.193, 7.651], [0.426, 4.007, 5.755], [5.051, 7.374, 6.756], [1.747, 9.249, 11.055], [10.023, 4.973, 1.407], [4.326, 2.311, 2.333], [9.046, 2.404, 6.825], [9.883, 9.117, 0.091], [11.253, 5.687, 3.529], [6.984, 2.212, 10.016], [8.681, 0.05, 8.078], [8.966, 10.165, 5.726], [8.966, 3.692, 3.788], [2.537, 2.79, 7.562], [0.218, 7.167, 1.233], [11.218, 8.297, 6.202], [8.65, 3.151, 0.763], [6.341, 2.894, 4.081], [11.006, 3.8, 8.126], [1.786, 11.104, 6.284], [7.281, 8.764, 1.054], [4.033, 4.63, 6.495], [3.873, 9.287, 9.35], [8.209, 11.203, 0.138], [5.177, 0.598, 8.971], [5.188, 3.118, 8.26], [2.637, 8.784, 5.23], [5.783, 9.421, 4.766], [4.416, 8.41, 0.381], [7.767, 5.875, 0.4], [6.999, 9.419, 7.32], [6.81, 5.205, 5.677]], "Si": [[5.635, 8.738, 1.351], [1.064, 4.965, 4.508], [7.987, 6.123, 6.469], [5.471, 2.1, 9.498], [2.969, 10.291, 5.646], [0.718, 2.275, 0.659], [9.581, 1.389, 7.984], [4.052, 3.146, 7.099], [1.649, 6.752, 9.036], [8.358, 9.626, 11.214], [10.544, 6.364, 2.227], [5.074, 10.432, 3.786], [5.218, 5.877, 2.837], [7.902, 10.748, 6.785], [5.853, 1.948, 2.787], [10.46, 3.447, 9.622], [8.831, 4.722, 0.208], [3.245, 8.538, 10.58], [11.205, 8.466, 8.003]]}}, "run_times": ["melt and quench on the learned potential PET-MAD-S 1.6 (with VASP's single points, to correct its pressure), 2 runs (102 atoms): 4,038 to 8,726 s each on 4 vCPUs (AMD EPYC, Intel Xeon).", "r²SCAN+rVV10 relaxation in VASP, 6 runs (97 to 102 atoms): 244 to 428 s each on 16 vCPUs (AMD EPYC, Intel Xeon).", "r²SCAN response to a field in VASP, 4 runs (97 to 102 atoms): 554 to 1,628 s each on 16 vCPUs (AMD EPYC, Intel Xeon).", "r²SCAN+rVV10 force constants in VASP, 4 runs (97 to 102 atoms): 451 to 645 s each on 16 vCPUs (AMD EPYC, Intel Xeon).", "r²SCAN+rVV10 elastic constants in VASP, with no result: 1,181 s on 16 vCPUs (AMD EPYC).", "HSE06 levels in VASP, 4 runs (97 to 102 atoms): 114 to 128 s each on 16 vCPUs (AMD EPYC, Intel Xeon).", "r²SCAN optical spectrum in VASP, 4 runs (97 to 102 atoms): 387 to 693 s each on 16 vCPUs (AMD EPYC, Intel Xeon).", "melt and quench on the learned potential PET-MAD-S 1.6, 4 runs (97 to 102 atoms): 3,425 to 6,563 s each on 4 vCPUs (AMD EPYC, Intel Xeon).", "r²SCAN response to a field in VASP (again, by damped steps, as the Born charges had missed their sum rule), 3 runs (97 to 102 atoms): 1,626 to 2,547 s each on 16 vCPUs (AMD EPYC).", "r²SCAN+rVV10 elastic constants in VASP, 5 runs (97 to 102 atoms): 602 to 1,305 s each on 16 vCPUs (AMD EPYC, Intel Xeon)."]}